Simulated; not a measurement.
{"formula": "AgSe2", "space_group": "Pnnm", "property": "electric field gradients and quadrupole couplings", "method": {"name": "r²SCAN", "program": "dft", "known_error": "In our tests on 74 crystals, 83 quadrupole couplings of various elements lay typically 10% from the measured ones, and within 25% four times in five, though small ones can be far off."}, "notes": ["The gradients are for atoms at rest. Vzz is the tensor's principal value of largest size."], "caution": "Some of these results are doubtful; see the notes after them.", "structure": {"cell": {"a": 5.275, "b": 6.584, "c": 4.063}, "sites": [["Ag", "2a", 0, 0, 0], ["Se", "4g", 0.1737, 0.3933, 0]], "relaxed_in": "r²SCAN", "starting_structure": "a calculated one from the Alexandria database"}, "values": {"sites": {"Ag": {"Vzz_1e21_V_per_m2": -1.35, "asymmetry": 0.6, "Vzz_axis": "at 63° to its shortest bond (to Se)"}, "Se": {"Vzz_1e21_V_per_m2": 38.8, "asymmetry": 0.16}}}, "ground_state": {"method": "r²SCAN", "program": "dft", "energy_above_hull_meV_per_atom": 0, "magnetic_order": "none"}, "notes_on_the_results": {"notes": ["At Ag, a coarser mesh of k-points changes the gradient by 5%.", "By Löwdin's projections, Ag's d orbitals hold 9.77 electrons, and dxy + dx²−y² − (dxz + dyz)/2 − dz² is −0.02, with z along the axis of Vzz. These counts move charge from anions to cations, so they compare only between sites with like neighbours, and to about 0.03 electron. A positive imbalance makes Vzz more positive, but uneven p orbitals, which aren't counted, often outweigh it.", "At Se, a coarser mesh of k-points may change the gradient by up to a quarter, or by 0.04 × 10²¹ V/m² where it is small."]}, "run_times": {"this_property": ["r²SCAN single point with electric field gradients (6 atoms, 2,772 k-points): 17 s on 16 vCPUs (AMD EPYC).", "r²SCAN single point with electric field gradients (6 atoms, 1,300 k-points): 29 s on 4 vCPUs (AMD EPYC).", "r²SCAN single point (6 atoms, 630 k-points): 24 s on 4 vCPUs (AMD EPYC).", "Together these used 8.1 vCPU-minutes."]}}